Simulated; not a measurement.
{"formula": "Ga3AlP4", "space_group": "I-42m", "property": "quasiparticle band gap", "method": {"name": "G₀W₀ from r²SCAN, without phonons or spin–orbit coupling, but for the values that name the coupling", "program": "dft", "known_error": "In our tests on 44 semiconductors without heavy atoms, none an oxide, G₀W₀ from r²SCAN missed the measured band gap by 0.15 eV on average, and was more often too wide."}, "notes": ["For the gap with spin–orbit coupling, each band edge is moved as the coupling moves it in r²SCAN.", "The DFT code gives the quasiparticle levels, and our own scripts extrapolate them in plane waves and k-points and interpolate them onto a denser mesh of k-points.", "Coordinates of k are in the reciprocal axes of the conventional cell."], "values": {"band_gap_eV": 2.46, "gap_type": "indirect, but nearly direct", "valence_top_at": "Γ", "conduction_bottom_at": "near k = (0.1, 0, 1)", "least_direct_gap_eV": 2.5, "least_direct_gap_at": "Γ", "numerical_error_eV": 0.06, "quasiparticle_weight_at_valence_top": 0.78, "quasiparticle_weight_at_conduction_bottom": 0.8, "gap_between_the_same_states_in_r²SCAN_eV": 1.89, "gap_between_the_same_states_with_bare_exchange_eV": 7.1, "band_gap_with_spin_orbit_eV": 2.43, "least_direct_gap_with_spin_orbit_eV": 2.47}, "structure": {"cell": {"a": 5.459, "c": 10.918}, "sites": [["Ga", "2a", 0, 0, 0], ["Ga", "4d", 0, 0.5, 0.25], ["Al", "2b", 0, 0, 0.5], ["P", "8i", 0.2503, 0.2503, 0.375]], "relaxed_in": "r²SCAN", "starting_structure": "a calculated one from the Alexandria database"}, "ground_state": {"method": "r²SCAN", "program": "dft", "energy_above_hull_meV_per_atom": 3, "band_gap_eV": 1.89, "magnetic_order": "none"}, "notes_on_the_results": {"notes": ["Other k-points, in another valley or along a flat band, lie so near an edge in energy that whether the gap is direct is too close to tell. Taken at face value, the conduction band is 0.02 eV higher at a point near k = (0, 0, 0.13) than at a point near k = (0.1, 0, 1).", "On 108 k-points, with the screening and the empty bands cut off at 100 eV, G₀W₀'s gap is an unconverged 2.30 eV. Extrapolating the mesh, from 32 and 108 points, changes that by +0.01 eV. Extrapolating the basis, by runs with harder PAW files and cutoffs of up to 260 eV on a coarser mesh, and by a remainder that is fitted to higher cutoffs in small cells, changes it by +0.15 eV. An edge lies between the mesh's points, where the correction is interpolated. The numerical error is about ±0.06 eV, mostly from the basis."]}, "run_times": {"this_property": ["G₀W₀@r²SCAN quasiparticle energies with their ground state, 6 runs (8 atoms): from 6 s (4 k-points, 400 bands, 100 eV screening cutoff) to 45 s (4 k-points, 1,596 bands, 260 eV screening cutoff) on 4 vCPUs (AMD EPYC), summing to 1.9 min.", "G₀W₀@r²SCAN quasiparticle energies with their ground state (8 atoms, 108 k-points, 400 bands, 100 eV screening cutoff): 33 s on 16 vCPUs (AMD EPYC).", "r²SCAN single point with band energies, 2 runs (8 atoms, 75 k-points): 4 s (bands at 22 k-points) and 4 s (bands at 2 k-points) on 4 vCPUs (AMD EPYC).", "r²SCAN+SOC single point with band energies (8 atoms, 75 k-points, with a search for the band edges over many further k-points): 11 s on 16 vCPUs (AMD EPYC).", "Together these used 20 vCPU-minutes."]}}